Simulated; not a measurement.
{"formula": "BaMg2Sn2", "space_group": "P4/nmm", "property": "electric field gradients and quadrupole couplings", "method": {"name": "r²SCAN", "program": "dft", "known_error": "In our tests on 74 crystals, 83 quadrupole couplings of various elements lay typically 10% from the measured ones, and within 25% four times in five, though small ones can be far off."}, "notes": ["The gradients are for atoms at rest. Vzz is the tensor's principal value of largest size. A coupling is the size of eQVzz/h, for the isotope's tabulated quadrupole moment Q (Stone, IAEA, INDC(NDS)-0833, 2021). A site's number counts its element's sites in the structure's order.", "Spin–orbit coupling is left out, which can move the gradients at and beside Sn. In our tests it moved some heavy elements' by next to nothing, and Bi's in Bi₂Se₃ by over half."], "structure": {"origin_choice": 2, "cell": {"a": 4.918, "c": 24.321}, "sites": [["Ba", "2c", 0.25, 0.25, 0.1287], ["Ba", "2c", 0.25, 0.25, 0.6205], ["Mg", "2a", 0.75, 0.25, 0], ["Mg", "2c", 0.25, 0.25, 0.4342], ["Mg", "4f", 0.75, 0.25, 0.2519], ["Sn", "2b", 0.75, 0.25, 0.5], ["Sn", "2c", 0.25, 0.25, 0.3179], ["Sn", "2c", 0.25, 0.25, 0.8151], ["Sn", "2c", 0.25, 0.25, 0.9341]], "relaxed_in": "r²SCAN", "starting_structure": "a calculated one from the Materials Project"}, "values": {"sites": {"Ba1": {"Vzz_1e21_V_per_m2": 4.89, "asymmetry": 0.0, "isotope": "137Ba", "quadrupole_coupling_size_MHz": 27.9, "highest_NQR_line_MHz": 13.9}, "Ba2": {"Vzz_1e21_V_per_m2": 2.66, "asymmetry": 0.0, "isotope": "137Ba", "quadrupole_coupling_size_MHz": 15.2, "highest_NQR_line_MHz": 7.58}, "Mg1": {"Vzz_1e21_V_per_m2": -0.31, "asymmetry": 0.0, "Vzz_axis": "along c", "isotope": "25Mg", "quadrupole_coupling_size_MHz": 1.5, "highest_NQR_line_MHz": 0.45}, "Mg2": {"Vzz_1e21_V_per_m2": -0.79, "asymmetry": 0.0, "Vzz_axis": "along c (towards a neighbouring Sn)", "isotope": "25Mg", "quadrupole_coupling_size_MHz": 3.78, "highest_NQR_line_MHz": 1.13}, "Mg3": {"Vzz_1e21_V_per_m2": 0.38, "asymmetry": 0.41, "Vzz_axis": "at right angles to c", "isotope": "25Mg", "quadrupole_coupling_size_MHz": 1.84, "highest_NQR_line_MHz": 0.534}, "Sn1": {"Vzz_1e21_V_per_m2": -23.3, "asymmetry": 0.0}, "Sn2": {"Vzz_1e21_V_per_m2": 2.14, "asymmetry": 0.0}, "Sn3": {"Vzz_1e21_V_per_m2": 18.0, "asymmetry": 0.0}, "Sn4": {"Vzz_1e21_V_per_m2": 14.9, "asymmetry": 0.0}}}, "ground_state": {"method": "r²SCAN", "program": "dft", "energy_above_hull_meV_per_atom": 0, "magnetic_order": "none"}, "notes_on_the_results": {"notes": ["At Ba1, Ba2, Sn1, Sn2, Sn3 and Sn4, a coarser mesh of k-points may change the gradient by up to a quarter, or by 0.04 × 10²¹ V/m² where it is small."]}, "run_times": {"this_property": ["r²SCAN single point with electric field gradients, 2 runs (20 atoms): 18 s (324 k-points) and 18 s (144 k-points) on 16 vCPUs (AMD EPYC)."]}}